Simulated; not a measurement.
{"formula": "Mg2Pt2Ga3", "space_group": "C2/m", "property": "electric field gradients and quadrupole couplings", "method": {"name": "r²SCAN", "program": "dft", "known_error": "These runs use's own PAW data, which differ from the ground state's."}, "notes": ["The gradients are for atoms at rest. Vzz is the tensor's principal value of largest size. A coupling is the size of eQVzz/h, for the isotope's tabulated quadrupole moment Q (Stone, IAEA, INDC(NDS)-0833, 2021). A site's number counts its element's sites in the structure's order.", "Spin–orbit coupling is left out, which can move the gradients at and beside Pt. In our tests it moved some heavy elements' by next to nothing, and Bi's in Bi₂Se₃ by over half.", "We haven't compared a gradient at Pt with measurement, so the known error doesn't cover it."], "caution": "Some of these results are doubtful; see the notes after them.", "values": {"sites": {"Mg": {"Vzz_1e21_V_per_m2": -1.74, "asymmetry": 0.61, "isotope": "25Mg", "quadrupole_coupling_size_MHz": 8.38, "highest_NQR_line_MHz": 2.36}, "Pt": {"Vzz_1e21_V_per_m2": 11.5, "asymmetry": 0.93, "Vzz_axis": "at 89° to its shortest bond (to Ga)"}, "Ga1": {"Vzz_1e21_V_per_m2": 15.5, "asymmetry": 0.82, "isotope": "69Ga", "quadrupole_coupling_size_MHz": 64.2, "highest_NQR_line_MHz": 35.5}, "Ga2": {"Vzz_1e21_V_per_m2": -5.17, "asymmetry": 0.65, "isotope": "69Ga", "quadrupole_coupling_size_MHz": 21.4, "highest_NQR_line_MHz": 11.4}}}, "structure": {"cell": {"a": 9.362, "b": 4.068, "c": 6.72, "beta": 111.13}, "sites": [["Mg", "4i", 0.3395, 0, 0.1996], ["Pt", "4i", 0.3672, 0, 0.7919], ["Ga", "2a", 0, 0, 0], ["Ga", "4i", 0.1289, 0, 0.4572]], "relaxed_in": "r²SCAN", "starting_structure": "a calculated one from the Alexandria database"}, "ground_state": {"method": "r²SCAN", "program": "dft", "energy_above_hull_meV_per_atom": 5, "magnetic_order": "none"}, "notes_on_the_results": {"notes": ["By Löwdin's projections in the DFT code, Pt's d orbitals hold 9.15 electrons, and dxy + dx²−y² − (dxz + dyz)/2 − dz² is −0.15, with z along the axis of Vzz. These counts move charge from anions to cations, so they compare only between sites with like neighbours, and to about 0.03 electron. A positive imbalance makes Vzz more positive, but uneven p orbitals, which aren't counted, often outweigh it.", "The gradient at Pt is what is left of large parts that cancel.", "At Mg, Ga1 and Ga2, a coarser mesh of k-points may change the gradient by up to a quarter, or by 0.04 × 10²¹ V/m² where it is small.", "Where the asymmetry is near 1, Vzz's sign and axis say little."]}, "run_times": {"this_property": ["r²SCAN single point with electric field gradients (7 atoms, 3,600 k-points): 60 s on 16 vCPUs (Intel Xeon).", "r²SCAN single point with electric field gradients on a coarser k-mesh as a check (7 atoms, 1,728 k-points): 38 s on 4 vCPUs (Intel Xeon).", "r²SCAN single point (7 atoms, 800 k-points): 15 s on 16 vCPUs (AMD EPYC).", "Together these used 23 vCPU-minutes."]}}